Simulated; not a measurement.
{"step": "SiBrN(CH3)2* → SiN(CH3)2* + Br*", "face": "ZrSi₂(021)", "about": "Part of a network of reactions for the thermal atomic layer deposition of ZrSi2 on itself. The slab was cut from the crystal at rev-vdW-DF2's lattice (a = 3.698, b = 14.789, c = 3.674 Å), and is 8.9 Å thick, with its lowest 56% of atoms held and Si outermost. In rev-vdW-DF2 it had the lowest surface energy, by only 2.8%, of 36 endings of 9 low-index faces that aren't polar, each in its smallest cell, at chemical potentials midway between those of the film's equilibria with its two neighbouring solids. In rev-vdW-DF2's tests of this slab with Cl, CO and an adatom, a finer k-mesh than the energies' moved an energy of adsorption by up to 0.02 eV (1.3%), a wider cell (where the site was the same) by 0.03 eV (2.3%), and more held layers by 0.10 eV (7.1%), where the percentages are of those energies' mean size. By rev-vdW-DF2's static energies this ending would take up more Si even at the film's Si-poor limit, so a lone fragment here binds to a face that would probably be partly covered.", "method": "Plane-wave PAW DFT in our DFT code. rev-vdW-DF2 made the structures and vibrations, from starts that learned potentials proposed, and r²SCAN+rVV10, optB88-vdW and RPBE are single points on those structures. optB88-vdW is close kin to rev-vdW-DF2, so their agreement shows little, and RPBE has no dispersion, so it binds large fragments too weakly. A star marks what is adsorbed. Each fragment is alone in its cell on a clean face, where a film that grows is crowded and rough. Energies are electronic, with no zero-point energy unless they say so. The slab is Zr18Si36, with its lowest 30 atoms held, in a cell of 0.92 nm² by 27.5 Å, with a dipole correction. Its k-mesh is 2×2 shifted for structures and 3×3 for energies, which are extrapolated from a Gaussian smearing of 0.2 eV. Each energy had a search for lower electronic states. rev-vdW-DF2's also tested for a magnet, and the other methods have spin only where it found one. Wavenumbers are with the slab held still, so by the reduced mass the stretch of a bond to one of its atoms is too low, by up to about half where that atom is much the lighter. Reactants and products are each at their lowest found, and apart, from runs that aren't among those timed here. Atoms count as bonded within 1.22 times the sum of their covalent radii plus 0.1 Å, and hollows of different stacking aren't told apart.", "search": "The learned potential PET-MAD began 18 scans and 40 guesses with the bonds half made, and refined the lowest, which it also tried at 24 other places. Another learned potential climbed from 32 copies of the lowest tops. DFT tried 4 of the lowest paths, and a lower one may exist. Moves between sites and conformers are taken to be faster than the step. One calculator jumped between all these structures, which is the likely cause of any warning on its trajectory's energy.", "known_errors": ["Against 15 barriers of small molecules on Ru, Rh, Ir and NiAl, derived from measurements (three are those of functionals that match molecular beams, one of them RPBE), the mean absolute error was 0.41 eV (46% of the mean size) in rev-vdW-DF2, 0.50 (55%) in r²SCAN+rVV10, 0.35 (39%) in optB88-vdW and 0.16 (18%) in RPBE. On average rev-vdW-DF2 put the 7 from the gas 0.56 eV (77%) too low, the 5 splittings on the surface 0.29 eV (31%) too low and the 3 recombinations 0.28 eV (22%) too high. In rev-vdW-DF2, 29 differences between them of over 0.2 eV (0.87 on average) were 58% off, and 86% had the right sign. So rev-vdW-DF2 missed our pass mark (0.2 eV and 25%, with differences under 50% off and 85% right in sign). RPBE met it. Trends between faces are barely tested. No measured case had a halogen, a precursor or a large ligand, or was on Mo or a silicide.", "A random 162 steps were searched again on PET-MAD alone, about three times as hard and from another seed. In rev-vdW-DF2 its top was over 0.1 eV lower (about 14% of a typical barrier) in 24, and that much higher in 11. Only 10 of the lower ones were converged saddles that lead to the products, and those were at most 0.5 eV lower.", "As a test of the program alone, VASP made r²SCAN+rVV10 single points on the same structures for 1099 steps of smaller fragments without spin. Its barriers differed from our DFT code's by a mean 0.004 eV (0.6% of their mean size), and by at most 0.03."], "outcome": "The top is a saddle that was converged on DFT's forces, with a negative curvature along its mode. DFT relaxations from its two sides gave the structures before and after it. Those could stop at 0.05 eV/Å, so either may be a shelf and no true minimum.", "top_above_the_reactants_eV": {"rev-vdW-DF2": 0.12, "r²SCAN+rVV10": 0.22, "optB88-vdW": 0.15, "RPBE": 0.14, "range": "0.10 eV, 63% of their mean size (0.10 eV without RPBE)"}, "reaction_energy_eV": {"rev-vdW-DF2": -0.86, "r²SCAN+rVV10": -0.89, "optB88-vdW": -0.74, "RPBE": -0.9, "range": "0.16 eV, 19% of their mean size (0.15 eV without RPBE)", "signs": "agree"}, "rates": {"about": "By transition-state theory, at kT/h over the highest in free energy of the top and the two sides, with no tunnelling, diffusion or count of equivalent paths. Where two fragments meet, a constant is per site, and is to be multiplied by both coverages. The adsorbate's atoms vibrate harmonically on a rigid slab, with imaginary modes and those under 50 cm⁻¹ raised to that, which understates the entropy of what is loosely bound.", "°C": [200, 300, 400], "forward": {"rev-vdW-DF2_zero_point_change_to_the_top_eV": -0.01, "rev-vdW-DF2_prefactor_over_the_top_at_300_°C_per_s": "2.5e+12", "log10_rate_constant_per_s": {"rev-vdW-DF2": [11.1, 11.4, 11.5], "r²SCAN+rVV10": [10.1, 10.5, 10.8], "optB88-vdW": [10.9, 11.1, 11.3], "RPBE": [10.9, 11.2, 11.4], "range": [1.0, 0.9, 0.7], "range_without_RPBE": [1.0, 0.9, 0.7]}}, "backward": {"rev-vdW-DF2_zero_point_change_to_the_top_eV": 0.0, "rev-vdW-DF2_prefactor_over_the_top_at_300_°C_per_s": "1.9e+12", "log10_rate_constant_per_s": {"rev-vdW-DF2": [1.8, 3.7, 5.0], "r²SCAN+rVV10": [0.4, 2.5, 3.9], "optB88-vdW": [2.8, 4.4, 5.6], "RPBE": [1.2, 3.1, 4.5], "range": [2.4, 1.9, 1.7], "range_without_RPBE": [2.4, 1.9, 1.7]}}}, "in_rev-vdW-DF2": {"apart": {"SiBrN(CH3)2*": "Si to 2 Si and 1 Zr", "Br*": "Br to 1 Si and 1 Zr", "SiN(CH3)2*": "Si to 3 Si and 2 Zr"}, "along_the_path": {"before": {"eV_against_the_top_on_the_structures_mesh": -0.07, "parting_Si10–Br11_Å": 2.49, "bonded": "Si to 2 Si and 1 Zr; Br to 1 Zr"}, "top": {"eV_against_the_top_on_the_structures_mesh": 0.0, "parting_Si10–Br11_Å": 3.03, "bonded": "Si to 2 Si and 1 Zr; Br to 1 Zr"}, "after": {"eV_against_the_top_on_the_structures_mesh": -0.01, "parting_Si10–Br11_Å": 3.36, "bonded": "Si to 2 Si and 1 Zr; Br to 1 Zr"}}, "at_the_top": {"bonds_to_the_slab_Å": {"Si10–Si(s)": [2.32, 2.35], "Si10–Zr(s)": [3.15], "Br11–Zr(s)": [2.78]}, "own_bonds_Å": {"C1–N5": 1.46, "N5–C6": 1.46, "N5–Si10": 1.71}, "bader_charge_e": -0.5, "bader_charges_e": {"C1": 0.34, "N5": -1.44, "C6": 0.34, "Si10": 0.78, "Br11": -0.62}, "work_function_eV": {"clean": 4.95, "with_it": 4.37}, "d_band_centre_of_the_bonded_atoms_when_clean_eV": 1.3, "largest_move_of_a_slab_atom_Å": 0.26, "wavenumbers_cm-1": "10i 39 60 67 84 94 127 151 188 192 210 281 368 382 668 972 1045 1068 1117 1155 1266 1393 1415 1417 1427 1438 1461 2894 2901 2943 2950 3006 3015", "structure_Å": "C1 0.00 0.00 3.21; H2 0.86 -0.63 3.50; H3 -0.46 0.41 4.13; H4 0.36 0.84 2.61; N5 -0.96 -0.79 2.46; C6 -1.46 -1.97 3.16; H7 -1.95 -1.69 4.11; H8 -2.19 -2.51 2.54; H9 -0.63 -2.66 3.39; Si10 -1.56 -0.29 0.94; Br11 -2.35 2.50 1.85; Zr(s) 0.17 -1.54 -1.38; Si(s) -2.50 -1.90 -0.49; Si(s) -0.41 1.05 -0.57; Zr(s) -2.75 2.63 -0.89"}}, "run_times": ["a search for a fragment's poses with the learned potential PET-MAD (65 atoms): 410 s on 16 vCPUs (AMD EPYC).", "a search for a step's saddles with the learned potential PET-MAD (65 atoms): 684 s on 16 vCPUs (Intel Xeon).", "rev-vdW-DF2 search for a saddle and its ends in our DFT code, with the learned potential PET-MAD choosing the steps, 2 runs (65 atoms): 330 to 683 s each on 16 vCPUs (AMD EPYC, Intel Xeon).", "rev-vdW-DF2 relaxation of a slab in our DFT code (54 atoms): 18 s on 16 vCPUs (AMD EPYC).", "rev-vdW-DF2 single point on a slab in our DFT code, with a search for lower electronic states, 3 runs (54 to 65 atoms): 10 to 330 s each on 16 vCPUs (AMD EPYC, Intel Xeon).", "r²SCAN+rVV10 single point on a slab in our DFT code, with a search for lower electronic states, 2 runs (54 to 65 atoms): 201 to 227 s each on 16 vCPUs (Intel Xeon).", "optB88-vdW single point on a slab in our DFT code, with a search for lower electronic states, 2 runs (54 to 65 atoms): 42 to 75 s each on 16 vCPUs (Intel Xeon).", "RPBE single point on a slab in our DFT code, with a search for lower electronic states, 2 runs (54 to 65 atoms): 16 to 42 s each on 16 vCPUs (AMD EPYC, Intel Xeon).", "searches for saddles and their ends with a learned potential, and not DFT (65 atoms): 40 s on one shared H100.", "rev-vdW-DF2 force constants of an adsorbate by finite differences in our DFT code, 2 runs (65 atoms): 449 to 787 s each on 16 vCPUs (Intel Xeon)."]}